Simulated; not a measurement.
{"formula": "GdRhCl6", "space_group": "C2", "property": "effective masses", "method": {"name": "r²SCAN+rVV10 without spin–orbit coupling or phonons, as the bare bands' conductivity masses, averaged over each edge's carriers at 300 K", "program": "The DFT code and BoltzTraP2 26.3.1", "known_error": "We have no test on magnets, whose masses depend strongly on the functional."}, "notes": ["The layers lie in the ab plane.", "A carrier's mass is the harmonic mean over directions.", "The distance to the next band is the least at one k-point, among the states within 0.1 eV of the edge.", "A density-of-states mass is that of one band with both spins which would hold as many carriers.", "Spin–orbit coupling on its heavy atoms can change the masses markedly.", "The moments are held in their order, which a real crystal may have lost at 300 K. Another order, even of nearly the same energy, can halve or double a heavy mass.", "Coordinates of k are in the reciprocal axes of the conventional cell.", "The remaining notes are on the crystal's structure and ground state.", "The gap of a halide in r²SCAN+rVV10 is typically 25 to 35% too narrow, by our tests.", "r²SCAN+rVV10 can choose the wrong magnetic order, or give one to a crystal that really has none."], "caution": "Some of these results are doubtful; see the notes after them.", "values": {"electron_mass_mₑ": 2.7, "electron_masses_by_direction_mₑ": {"at 6° from [101]": 1.2, "along b": 5.0, "at 5° from [10−1]": 23}, "electron_mass_within_layers_mₑ": 4.5, "electron_density_of_states_mass_mₑ": 4.3, "effective_density_of_conduction_states_at_300_K_per_cm3": 2.2e+20, "conduction_bottom_at": "zone-boundary point k = (0, 1, 0.5)", "distance_to_the_next_conduction_band_of_its_spin_eV": 0.12, "distance_to_the_conduction_bottom_of_the_other_spin_eV": 0.02, "hole_mass_mₑ": 3.0, "hole_masses_by_direction_mₑ": {"at 4° from c": 1.8, "at 4° from the normal to the bc plane": 2.5, "along b": 36}, "hole_mass_within_layers_mₑ": 4.3, "hole_density_of_states_mass_mₑ": 4.4, "effective_density_of_valence_states_at_300_K_per_cm3": 2.3e+20, "valence_top_at": "near k = (0.48, 0, −0.51)", "distance_to_the_next_valence_band_of_its_spin_eV": 0.15, "distance_to_the_valence_top_of_the_other_spin_eV": 0.03}, "structure": {"cell": {"a": 6.354, "b": 10.974, "c": 6.21, "beta": 109.92}, "sites": [["Gd", "2a", 0, 0, 0], ["Rh", "2a", 0, 0.3322, 0], ["Cl", "4c", 0.2218, 0.3279, 0.7636], ["Cl", "4c", 0.2238, 0.4837, 0.2427], ["Cl", "4c", 0.2329, 0.1852, 0.246]], "relaxed_in": "r²SCAN+rVV10", "starting_structure": "a calculated one from the Open Quantum Materials Database"}, "ground_state": {"method": "r²SCAN+rVV10", "program": "dft", "energy_above_hull_meV_per_atom": 60, "magnetic_order": "ferromagnetic", "kind_of_order_is_decided_in_this_method": false}, "notes_on_the_results": {"notes": ["The gap of these bands, 1.97 eV, is well under HSE06's, 3.31, but HSE06 can overstate the gaps of such compounds, so either may be the nearer.", "The remaining notes are on the crystal's structure and ground state.", "The magnetic order is undecided, since the lowest states are too close to rank with confidence."]}, "run_times": {"this_property": ["r²SCAN+rVV10 single point with band energies, 6 runs (8 atoms, 192 k-points, spin-polarised): from 9 s (bands at 1 k-point) to 40 s (bands at 262 k-points) on 16 vCPUs, summing to 2.4 min.", "BoltzTraP2, band interpolation and Boltzmann transport (8 atoms, 10 bands, 613 irreducible k-points): 10 s on 4 vCPUs (AMD EPYC).", "Together these used 40 vCPU-minutes."]}}